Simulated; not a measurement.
{"material": "P4/mmm SrNb₄O₆(001) on Fm-3m Pt(100)", "family": "joints between two conductors", "design": {"substrate": "Pt", "film": "SrNb4O6", "fit": 1}, "method": "One abrupt interface between two stoichiometric slabs in vacuum, at 0 K, with the film strained to the substrate. Indices are on the axes of each space group's standard setting. Each crystal was relaxed beforehand in r²SCAN+rVV10 in VASP. The learned potential PET-MAD ranked its faces and endings, and with D3 chose the arrangement, and but for magnetic metals and some other magnets set the film's thinning and inner displacements and each slab's far face, which DFT holds as they are. r²SCAN+rVV10 in our DFT code (PAW, 480 eV, dipole correction) relaxed up to 6 Å on each side of the interface, and the same atoms of each slab alone, for up to three pairs of endings. The values are those of the pair with the highest work of separation less the cost of its two cuts, which is the potential's less what the bare slabs gain in DFT.", "check_against_measurements": {"summary": "The works were compared with published values for 30 pairs. The 6 pairs of solid elements, whose values rest on estimated surface energies, were 0.27 J/m² off (root mean square), but the 24 of a metal on a carbide, nitride or boride, mostly measured as liquid drops and then raised by 28% (the median by which the solid metals' calculated surface energies exceed their liquids' measured surface tensions), were 1.3 J/m² too high on average, and their differences hardly beat predicting none (1.15 against 1.26 J/m²). The work functions of 41 faces, nearly all of elements, were 0.31 eV off, and 0.11 eV too low on average. Works between other compounds, and the distance, are unchecked. About a fifth of the library was added after this comparison: most of its magnets, ordered alloys and semimetals, every crystal of over 24 atoms, and those with Pr, Nd or a noble gas.", "properties": {"work of separation": {"bar": "missed, with an error in a change of 1.18 J/m², against a bar of 0.45 and 1.44 for predicting no change", "least_change_taken_as_resolved": "1.45 J/m²"}, "contact potential": {"bar": "missed, with an error in a change of 0.41 eV, against a bar of 0.30 and 0.82 for predicting no change", "least_change_taken_as_resolved": "0.45 eV"}}}, "warnings": ["Nothing tests how far the two crystals would react in time, or whether this interface could be grown. Other faces, endings or oxygen contents can give very different values."], "substrate": {"formula": "Pt", "space_group": "Fm-3m", "lattice_lengths_A": [3.935, 3.935, 3.935], "face": "(100)", "cells_in_the_ending": 1, "outer_planes_before_relaxing": "Pt, Pt at 2.0 Å", "bare_work_function_eV": 5.83}, "film": {"formula": "SrNb4O6", "space_group": "P4/mmm", "lattice_lengths_A": [4.162, 4.162, 16.19], "face": "(001)", "cells_in_the_ending": 1, "outer_planes_before_relaxing": "NbO₂, Nb₂O at 2.2 Å", "on_the_relaxed_bare_face": "each element's outermost atom lies at a depth of 0.0 Å for O, 0.1 Å for Nb and 10.1 Å for Sr", "note": "The lattice lengths are the unstrained crystal's, and the bare levels the strained film's.", "bare_work_function_eV": 3.05}, "fit": "4 cells of SrNb₄O₆(001) on 9 of Pt(100), with [010] along [011], in 69.7 Å² and 142 atoms; the film is strained by +0.3% and +0.3% in the plane and +0.0% along its normal", "values": {"work_of_separation_J_per_m2": 2.38, "shortest_distance_across_A": 2.54, "contact_potential_eV": -2.78}, "standard_errors": {"work_of_separation_J_per_m2": 0.14, "contact_potential_eV": 0.74, "shortest_distance_across_A": 0.17}, "definitions": {"work_of_separation_J_per_m2": "The energy to part the interface into two relaxed slabs, with the film still strained.", "shortest_distance_across_A": "The shortest distance between an atom of the substrate and one of the film.", "contact_potential_eV": "The film's work function less the substrate's, on the bare faces that join.", "standard_errors": "Rough allowances for tied endings, a field in a slab, charge in r²SCAN's bands or a semimetal's gap on the k-mesh. They aren't statistical, and leave out the method's own error."}, "search": ["the learned potential PET-MAD, with D3's dispersion, relaxed 32 placings of 2 pairs of endings, and has a work of separation of 2.13 J/m² for this one", "SrNb₄O₆ ends, before relaxing and in one cell of its face, in NbO₂, Nb₂O at 2.2 Å"], "other_endings": ["in the same DFT with SrNb₄O₆ ending in SrO, NbO₂ at 2.0 Å, which ranks 0.25 J/m² behind: contact potential −4.26 eV and work of separation 2.10 J/m², with a bare work function of 1.57 eV for SrNb₄O₆ and Sr–Pt nearest across (its joined cell's furthest atom, of Sr, moved 0.61 Å)", "another pair of endings ties with the first, in this ranking or in the potential's alone, so its values could have come first"], "bonding": "shortest distance across 2.54 Å (Nb–Pt, the film's atom first); contacts within 1.17 times their covalent radii and 0.7 Å of both atoms' shortest: Nb–Pt 12.9 per nm² at 2.54–2.76 Å", "structure": {"cell_A": [[8.348, 0.0, 0.0], [0.0, 8.348, 0.0], [0.0, 0.0, 40.32]], "symbols": "Pt Pt Pt Pt Pt Pt Pt Pt Pt Pt Pt Pt Pt Pt Pt Pt Pt Pt Pt Pt Pt Pt Pt Pt Pt Pt Pt Pt Pt Pt Pt Pt Pt Pt Pt Pt Pt Pt Pt Pt Pt Pt Pt Pt Pt Pt Pt Pt Pt Pt Pt Pt Pt Pt Sr O Nb O O O Sr O O Nb Nb Nb O Nb O O O Nb Nb Nb O O Sr O Nb O O O Sr O O Nb Nb Nb O Nb O O O Nb Nb Nb O O Sr O Nb O O O Sr O O Nb Nb Nb O Nb O O O Nb Nb Nb O O Sr O Nb O O O Sr O O Nb Nb Nb O Nb O O O Nb Nb Nb O O", "substrate_atoms": 54, "positions_from_the_learned_potential_A": [[1.39, 1.39, 6.81], [8.35, 8.35, 8.72], [1.39, 1.39, 10.68], [0.0, 0.01, 12.64], [1.42, 1.39, 14.6], [0.01, 0.02, 16.56], [1.39, 4.18, 6.81], [8.35, 2.78, 8.72], [1.39, 4.17, 10.68], [0.0, 2.78, 12.64], [1.4, 4.17, 14.62], [0.01, 2.76, 16.57], [1.39, 6.96, 6.81], [8.35, 5.57, 8.72], [1.39, 6.96, 10.68], [0.0, 5.56, 12.62], [1.4, 6.96, 14.61], [0.01, 5.56, 16.57], [4.17, 1.39, 6.81], [2.78, 8.35, 8.72], [4.17, 1.39, 10.68], [2.78, 8.35, 12.64], [4.18, 1.39, 14.6], [2.82, 0.02, 16.62], [4.17, 4.18, 6.81], [2.78, 2.78, 8.72], [4.17, 4.17, 10.68], [2.78, 2.79, 12.65], [4.18, 4.15, 14.6], [2.82, 2.75, 16.62], [4.17, 6.96, 6.81], [2.78, 5.57, 8.72], [4.17, 6.96, 10.68], [2.79, 5.57, 12.64], [4.18, 6.98, 14.6], [2.81, 5.56, 16.56], [6.96, 1.39, 6.81], [5.57, 8.35, 8.72], [6.96, 1.39, 10.68], [5.57, 8.35, 12.64], [6.95, 1.39, 14.6], [5.55, 0.02, 16.62], [6.96, 4.18, 6.81], [5.57, 2.78, 8.72], [6.96, 4.17, 10.68], [5.57, 2.78, 12.64], [6.97, 4.17, 14.61], [5.55, 2.75, 16.62], [6.96, 6.96, 6.81], [5.57, 5.57, 8.72], [6.96, 6.96, 10.68], [5.56, 5.56, 12.64], [6.97, 6.95, 14.61], [5.56, 5.56, 16.56], [2.14, 7.65, 33.15], [4.15, 5.54, 33.51], [4.2, 5.56, 31.57], [4.21, 7.64, 31.58], [2.1, 5.56, 31.57], [4.18, 5.55, 29.62], [2.11, 7.65, 29.39], [4.19, 7.64, 27.69], [2.1, 5.56, 27.69], [4.19, 5.56, 27.51], [4.19, 7.64, 25.56], [2.1, 5.56, 25.56], [2.1, 7.64, 25.47], [4.19, 5.56, 23.44], [4.18, 7.65, 23.44], [2.1, 5.56, 23.46], [2.11, 7.65, 21.36], [4.19, 7.72, 21.25], [2.01, 5.56, 21.28], [4.19, 5.56, 18.74], [4.19, 7.57, 19.29], [2.13, 5.55, 19.31], [6.32, 7.65, 33.15], [8.32, 5.54, 33.51], [0.03, 5.56, 31.57], [0.03, 7.64, 31.58], [6.28, 5.56, 31.57], [0.0, 5.55, 29.62], [6.28, 7.65, 29.39], [0.01, 7.64, 27.69], [6.28, 5.56, 27.69], [0.02, 5.56, 27.51], [0.02, 7.64, 25.56], [6.28, 5.56, 25.56], [6.28, 7.64, 25.47], [0.02, 5.56, 23.31], [0.01, 7.64, 23.46], [6.28, 5.56, 23.46], [6.27, 7.65, 21.36], [0.02, 7.55, 21.28], [6.37, 5.56, 21.28], [0.02, 5.56, 19.2], [0.01, 7.67, 19.31], [6.24, 5.55, 19.31], [2.14, 3.48, 33.15], [4.15, 1.36, 33.51], [4.2, 1.38, 31.57], [4.21, 3.47, 31.58], [2.1, 1.39, 31.57], [4.18, 1.37, 29.62], [2.11, 3.47, 29.39], [4.19, 3.47, 27.69], [2.1, 1.38, 27.69], [4.19, 1.38, 27.51], [4.19, 3.47, 25.56], [2.1, 1.38, 25.56], [2.1, 3.47, 25.47], [4.19, 1.38, 23.27], [4.19, 3.46, 23.44], [2.11, 1.38, 23.44], [2.11, 3.47, 21.36], [4.19, 3.39, 21.25], [2.19, 1.38, 21.24], [4.19, 1.39, 18.65], [4.19, 3.54, 19.29], [2.03, 1.38, 19.29], [6.32, 3.48, 33.15], [8.32, 1.36, 33.51], [0.03, 1.38, 31.57], [0.03, 3.47, 31.58], [6.28, 1.39, 31.57], [0.0, 1.37, 29.62], [6.28, 3.47, 29.39], [0.01, 3.47, 27.69], [6.28, 1.38, 27.69], [0.02, 1.38, 27.51], [0.02, 3.47, 25.56], [6.28, 1.38, 25.56], [6.28, 3.47, 25.47], [0.02, 1.38, 23.45], [0.01, 3.47, 23.46], [6.27, 1.38, 23.44], [6.27, 3.47, 21.36], [0.01, 3.56, 21.28], [6.19, 1.38, 21.24], [0.01, 1.39, 18.74], [0.01, 3.44, 19.31], [6.34, 1.38, 19.29]], "relaxed_positions_A": [[1.39, 1.39, 6.81], [8.35, 8.35, 8.72], [1.39, 1.39, 10.68], [-0.0, -0.0, 12.62], [1.4, 1.39, 14.57], [-0.0, 0.04, 16.57], [1.39, 4.18, 6.81], [8.35, 2.78, 8.72], [1.39, 4.17, 10.68], [-0.0, 2.79, 12.62], [1.39, 4.18, 14.61], [-0.0, 2.75, 16.57], [1.39, 6.96, 6.81], [8.35, 5.57, 8.72], [1.39, 6.96, 10.68], [-0.0, 5.57, 12.61], [1.39, 6.96, 14.61], [-0.0, 5.57, 16.59], [4.17, 1.39, 6.81], [2.78, 8.35, 8.72], [4.17, 1.39, 10.68], [2.78, 8.34, 12.62], [4.17, 1.39, 14.54], [2.82, 0.04, 16.6], [4.17, 4.18, 6.81], [2.78, 2.78, 8.72], [4.17, 4.17, 10.68], [2.78, 2.79, 12.62], [4.17, 4.16, 14.57], [2.82, 2.75, 16.6], [4.17, 6.96, 6.81], [2.78, 5.57, 8.72], [4.17, 6.96, 10.68], [2.78, 5.57, 12.62], [4.17, 6.97, 14.57], [2.82, 5.57, 16.57], [6.96, 1.39, 6.81], [5.57, 8.35, 8.72], [6.96, 1.39, 10.68], [5.57, 8.34, 12.62], [6.94, 1.39, 14.57], [5.53, 0.04, 16.6], [6.96, 4.18, 6.81], [5.57, 2.78, 8.72], [6.96, 4.17, 10.68], [5.57, 2.79, 12.62], [6.96, 4.18, 14.61], [5.53, 2.75, 16.6], [6.96, 6.96, 6.81], [5.57, 5.57, 8.72], [6.96, 6.96, 10.68], [5.57, 5.57, 12.62], [6.96, 6.96, 14.61], [5.53, 5.57, 16.57], [2.13, 7.66, 33.17], [4.13, 5.54, 33.52], [4.18, 5.57, 31.59], [4.19, 7.65, 31.59], [2.09, 5.57, 31.59], [4.16, 5.56, 29.64], [2.09, 7.65, 29.4], [4.17, 7.65, 27.7], [2.09, 5.56, 27.7], [4.17, 5.56, 27.52], [4.17, 7.65, 25.58], [2.09, 5.57, 25.58], [2.09, 7.65, 25.49], [4.17, 5.56, 23.34], [4.17, 7.65, 23.46], [2.09, 5.56, 23.47], [2.09, 7.65, 21.33], [4.17, 7.68, 21.26], [2.06, 5.56, 21.3], [4.17, 5.56, 18.76], [4.17, 7.59, 19.31], [2.1, 5.56, 19.33], [6.3, 7.66, 33.17], [8.3, 5.54, 33.52], [0.01, 5.57, 31.59], [0.02, 7.65, 31.59], [6.26, 5.57, 31.59], [-0.01, 5.56, 29.64], [6.27, 7.65, 29.4], [-0.0, 7.65, 27.7], [6.26, 5.56, 27.7], [-0.0, 5.56, 27.52], [0.0, 7.65, 25.58], [6.26, 5.57, 25.58], [6.26, 7.65, 25.49], [-0.0, 5.56, 23.35], [-0.0, 7.65, 23.47], [6.26, 5.56, 23.47], [6.26, 7.65, 21.33], [-0.0, 7.63, 21.3], [6.28, 5.56, 21.3], [0.0, 5.56, 19.13], [0.0, 7.66, 19.33], [6.25, 5.56, 19.33], [2.13, 3.49, 33.17], [4.13, 1.37, 33.52], [4.18, 1.39, 31.59], [4.19, 3.47, 31.59], [2.09, 1.39, 31.59], [4.16, 1.38, 29.64], [2.09, 3.48, 29.4], [4.17, 3.48, 27.7], [2.09, 1.39, 27.7], [4.17, 1.39, 27.52], [4.17, 3.48, 25.58], [2.09, 1.39, 25.58], [2.09, 3.48, 25.49], [4.17, 1.39, 23.35], [4.17, 3.47, 23.46], [2.09, 1.39, 23.46], [2.09, 3.47, 21.33], [4.17, 3.45, 21.26], [2.12, 1.39, 21.26], [4.17, 1.39, 18.59], [4.17, 3.54, 19.31], [2.02, 1.39, 19.31], [6.3, 3.49, 33.17], [8.3, 1.37, 33.52], [0.01, 1.39, 31.59], [0.02, 3.47, 31.59], [6.26, 1.39, 31.59], [-0.01, 1.38, 29.64], [6.27, 3.48, 29.4], [-0.0, 3.48, 27.7], [6.26, 1.39, 27.7], [-0.0, 1.39, 27.52], [0.0, 3.48, 25.58], [6.26, 1.39, 25.58], [6.26, 3.48, 25.49], [-0.0, 1.39, 23.34], [-0.0, 3.47, 23.47], [6.26, 1.39, 23.46], [6.26, 3.47, 21.33], [-0.0, 3.5, 21.3], [6.23, 1.39, 21.26], [0.0, 1.39, 18.76], [0.0, 3.46, 19.33], [6.32, 1.39, 19.31]], "largest_force_eV_per_A": 0.065}, "run_times": ["structure search with the learned potential PET-MAD and D3 (142 atoms): 267 s on 16 vCPUs (AMD EPYC).", "r²SCAN+rVV10 relaxation of a slab in our DFT code (142 atoms): 4,279 s on 16 vCPUs (AMD EPYC).", "r²SCAN+rVV10 single point of a slab in our DFT code, 2 runs (88 to 142 atoms): 283 to 1,251 s each on 16 vCPUs (AMD EPYC).", "r²SCAN+rVV10 relaxation of a slab in our DFT code, 2 runs (54 to 142 atoms): 65 to 352 s each on 16 vCPUs (AMD EPYC).", "r²SCAN+rVV10 single point of a slab in our DFT code, 3 runs (54 to 142 atoms): 60 to 442 s each on 16 vCPUs (AMD EPYC, Intel Xeon).", "r²SCAN+rVV10 relaxation of a slab in our DFT code, 2 runs (88 atoms): 294 to 658 s each on 16 vCPUs (AMD EPYC)."]}